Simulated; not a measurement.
{"series": "Guests put into the same voids of amorphous Ti₃₅Al₁₅N₅₀, in which only the guest changes", "guest": "Ge", "host": "amorphous Ti₃₅Al₁₅N₅₀", "what": "One extra Ge atom, put in turn into each cell's roomiest void and the roomiest that lies 4.5 Å or more from that, and the lowest way that was found out of the place in which it comes to rest. That can be the site of a host atom, which it has pushed away. These are single hops, often uphill or with neighbours moving too, and not a path across the film.", "method": "Plane-wave PAW DFT in our DFT code, in neutral cells at the host's own lattice, with a Gaussian smearing of 0.1 eV and no vibrational terms. r²SCAN relaxed the atoms to about 0.025 eV/Å, and ran climbing-image elastic bands to 0.06, at the one k-point (¼, ¼, ¼) and without the program's default test that a top has only one unstable direction. Its energies are single points with a search for lower electronic states, on a shifted 2×2×2 mesh, with a smooth cutoff centred on 510 eV, and are extrapolated to no smearing. PBEsol and RPBE have the same structures, scaled to the host's volume in that functional, with no relaxation or search of their own, so a very low barrier can come out negative. They start from r²SCAN's state, or for a foreign guest from V to Ni afresh, with a moment on it.", "search": "The learned potential PET-MAD-S 1.6 let the guest fall, up to six times, to any lower state that it found within 2 Å or behind a barrier under 0.3 eV. It then pulled it in up to 16 directions until it rested in a well 2 Å or more away, and relaxed up to six of those paths. r²SCAN ran up to four of the lowest. From r²SCAN's start, another learned potential then made bands to up to 32 points around the guest, and r²SCAN ran up to three of the lowest. Where r²SCAN met a lower start, both searches proposed again from there, for up to six rounds in all. r²SCAN's lowest band from the last start that moves the guest 1.8 Å or more is given, with any that ends in a well preferred.", "definitions": "The solution energy is the cell's with the guest, less the host's and that of an atom of the guest's element. Where the host relaxed to a lower state once the guest was taken out, that state is the reference (host_settled_by_eV). The barrier is the path's top over its start, and the top over the element is the sum of those two. Any settling of the glass along the path counts in its top and end. Where the guest's resting place includes the chief moves of a still lower state, which the same cell reached once a guest was taken out in another run, that one is the reference (host_settled_in_another_run_by_eV). An element's reference is its crystal, relaxed in each functional: diamond-type Ge. A rate is (kT/h) exp(−barrier/kT), with that prefactor assumed, for a guest that is already at the start. It ignores the hop back, and so is no rate of diffusion. Neighbours lie within 0.45 Å of the sum of the two covalent radii. Charges and volumes are Bader's, and are null where the program warned of unstable basins at or beside the guest, and for Be, whose charges proved erratic. Moments are Hirshfeld's, and in a host that is otherwise no magnet a small one on the cell alone may be an artefact. atoms_near lists those within 3.6 Å of the guest, by their x, y and z from it in Å. band is at the one k-point, and gives each image's distance of the guest from its start in Å, and its energy in eV. Of the other bands, an unfinished one was usually stopped as too high, so its top is no saddle, and one to no well ends under 0.05 eV below its top. band's_warnings are the program's own codes. estimated_change_at_a_relaxed_volume_eV comes from the pressures and the bulk modulus, and isn't included in any value.", "lab_check": "This missed its check. It rests on three loose measurements of Cu's activation energy, with a mark of 25% on average. The last probably includes the energy of solution, and our mean top over the element is 58% under it. We found no value that we could use for amorphous Ta–N, Ta–Si–N, Ti–Si–N, W–N or a carbide. In 32 scored cases in metallic glasses the same barrier was on average 53% off, and too low in all. So these single hops' barriers and rates shouldn't be taken for those of long-range diffusion. No solution energy was checked.", "known_errors": "Sites differ, so in nitrides and carbides a case's mean solution energy has a standard error of about 0.24 eV (34% of its typical size), and its mean barrier one of 0.23 eV (18%). In other hosts those are 0.16 eV (26%) and 0.18 eV (16%). A missed path leaves a barrier too high, and a missed site leaves a solution energy too high and usually its barrier too low. A settling of the glass that no run exposed counts as binding, and leaves a solution energy too low. The later rounds of the search lowered the first round's top by over 0.1 eV in 161 of 791 voids. In 5% of hops the motion across the top is chiefly the host's, so the barrier of the guest's own step may differ. In 15 cases, a search twice as hard from another seed moved 90 solution energies by a mean of 0.24 eV (31% of their mean size): 22 down and 14 up by over 0.1 eV, and at worst by 2.0. It moved 88 barriers by a mean of 0.29 eV (22% of their mean size): 22 down and 24 up by over 0.1 eV, and at worst by 2.5. It moved those 15 cases' mean barriers by a mean of 0.16 eV (12% of their mean size). Going from the one k-point to the mesh moved 1309 barriers of voids and vacancies by a mean of 0.05 eV (5% of their mean size), and a 3×3×3 mesh then moved 16 voids' barriers by a mean of 0.02 eV (1% of their mean size). VASP's r²SCAN, on the same structures, differed from 23 barriers by a mean of 0.005 eV (0.5% of their mean size). The test of a top's order left 13 voids' barriers unchanged, 12 of them in metallic glasses. Three more, in trial cells of nitrides, gave no comparison, as the repeat found a lower start. No larger cell was tried.", "the_host": {"cells": "3 periodic cells with no surface, chosen from four or five for a low energy and no strong Bragg peak, though so small a cell can be partly ordered or demixed. Learned potentials quenched them from the melt (NEP89, under 1 GPa, at about 400 K/ps; PET-MAD-S 1.6 at about 200 K/ps), with springs to keep hot anions from pairing. The learned PET-MAD-S 1.6 annealed each briefly and kept whichever of 430 or more local disturbances, swaps of unlike atoms among them, lowered it, and r²SCAN relaxed it to about zero stress. Such a glass can still settle further, and a deposited film can be more porous, less pure or crystalline.", "atoms_in_a_cell": {"Al": 18, "N": 60, "Ti": 42}, "in_r²SCAN_without_spin": {"density_g_cm3": 4.16, "one_cell's_rough_bulk_modulus_GPa": 170, "states_at_the_Fermi_level_per_eV_and_atom": 0.29, "mean_Bader_charges_e": {"Al": 2.34, "N": -1.94, "Ti": 1.77}}}, "over_the_voids": {"solution_energy_eV": {"count": 6, "mean": {"r²SCAN": 1.46, "PBEsol": 1.2, "RPBE": 1.49}, "r²SCAN's_range": [0.13, 3.11], "r²SCAN's_standard_error": 0.45, "methods'_agreement_beyond_0.05_eV": {"on_each_member's_sign": {"agree": 4, "disagree": 1, "too_close_to_tell": 1}, "on_each_pair's_order": {"agree": 14, "disagree": 0, "too_close_to_tell": 1}}}, "barrier_eV": {"count": 6, "mean": {"r²SCAN": 1.87, "PBEsol": 1.57, "RPBE": 1.65}, "r²SCAN's_range": [3.52], "r²SCAN's_standard_error": 0.43, "methods'_agreement_beyond_0.05_eV": {"on_each_member's_sign": {"agree": 6, "disagree": 0}, "on_each_pair's_order": {"agree": 13, "disagree": 2}}}, "top_over_the_element_eV": {"count": 6, "mean": {"r²SCAN": 3.33, "PBEsol": 2.77, "RPBE": 3.14}, "r²SCAN's_range": [5.65], "r²SCAN's_standard_error": 0.58, "methods'_agreement_beyond_0.05_eV": {"on_each_member's_sign": {"agree": 6, "disagree": 0}, "on_each_pair's_order": {"agree": 14, "disagree": 1}}}}, "voids": [{"cell": 1, "solution_energy_eV": {"r²SCAN": 1.72, "PBEsol": 1.61, "RPBE": 1.63}, "barrier_eV": {"PBEsol": 0.65, "RPBE": 1.3}, "top_over_the_element_eV": {"r²SCAN": 2.93, "PBEsol": 2.26, "RPBE": 2.93}, "end_over_start_eV": {"r²SCAN": 0.86, "PBEsol": 0.18, "RPBE": 1.0}, "log10_of_the_hop's_rate_per_s": {"100 °C": {"r²SCAN": -3.5, "PBEsol": 4.2, "RPBE": -4.7, "spread": 8.9}, "400 °C": {"r²SCAN": 4.0, "PBEsol": 8.3, "RPBE": 3.4, "spread": 4.9}}, "host_settled_in_another_run_by_eV": {"r²SCAN": 0.12}, "in_r²SCAN": {"start's_distance_from_the_void_Å": 1.4, "at_the_start": {"neighbours": {"Al": {"count": 1, "shortest_Å": 2.47, "mean_Å": 2.47}, "N": {"count": 1, "shortest_Å": 2.0, "mean_Å": 2.0}, "Ti": {"count": 4, "shortest_Å": 2.52, "mean_Å": 2.69}}, "charge_e": -0.78, "volume_Å³": 22.5, "moment_μB": 0.0, "cell's_moment_μB": 0.2}, "host_atoms_displaced_over_1_Å_at_the_start": {"Ti": 1}, "rise_in_the_cell's_pressure_on_insertion_GPa": 2.94, "estimated_change_at_a_relaxed_volume_eV": {"solution_energy": -0.22, "barrier": 0.18}, "at_the_top": {"neighbours": {"N": {"count": 1, "shortest_Å": 2.01, "mean_Å": 2.01}, "Ti": {"count": 5, "shortest_Å": 2.43, "mean_Å": 2.75}}, "charge_e": -0.29, "volume_Å³": 20.9, "moment_μB": 0.0, "cell's_moment_μB": 0.5, "atoms_near": "N -0.01 0.29 -1.99; Ti 1.37 1.60 -1.21; Ti -2.04 -1.52 -0.41; N 0.64 1.23 2.28; Ti -0.94 -0.13 2.62; N -0.40 -2.67 -0.95; N -2.41 -0.73 1.41; Al -1.72 0.93 -2.23; Ti 2.83 -0.57 -0.75; Ti 2.26 0.06 1.97; N 2.76 1.28 0.30; N 2.44 -1.69 0.97; Ti 1.41 -2.96 -0.31; Ti 1.72 2.72 1.28; Al -0.04 -2.11 -2.84; N -3.07 -0.34 -1.74; Ti -3.08 1.20 1.30; Ti -0.84 2.54 2.39"}, "moving_most_across_the_top": "the guest", "at_the_end": {"neighbours": {"Al": {"count": 1, "shortest_Å": 2.43, "mean_Å": 2.43}, "Ti": {"count": 6, "shortest_Å": 2.49, "mean_Å": 2.76}}, "charge_e": -1.34, "volume_Å³": 24.8, "moment_μB": 0.0, "cell's_moment_μB": 0.7}, "jump_Å": 2.03, "neighbours_left_behind": 4, "other_atoms_that_moved_over_1_Å": ["N 1.8"], "band": [[0.0, 0.0], [0.1, 0.12], [0.3, 0.26], [0.7, -0.01], [0.7, 0.14], [0.8, 0.49], [0.9, 0.69], [1.2, 1.17], [1.6, 1.03], [2.1, 0.96], [2.0, 0.77]], "other_bands'_tops_eV": ["1.26", "1.09 (to no well)", "2.58 (unfinished)", "3.48 (unfinished)"], "moved_with_spin": false, "rise_in_the_cell's_pressure_from_start_to_top_GPa": -1.68}}, {"cell": 1, "barrier_eV": {"PBEsol": 0.42, "RPBE": 0.5}, "end_over_start_eV": {"PBEsol": -0.54, "RPBE": -0.58}, "log10_of_the_hop's_rate_per_s": {"100 °C": {"r²SCAN": 4.9, "PBEsol": 7.3, "RPBE": 6.1, "spread": 2.4}, "400 °C": {"r²SCAN": 8.7, "PBEsol": 10.0, "RPBE": 9.4, "spread": 1.3}}, "in_r²SCAN": {"start's_distance_from_the_void_Å": 1.2, "at_the_start": {"neighbours": {"Al": {"count": 1, "shortest_Å": 2.37, "mean_Å": 2.37}, "N": {"count": 1, "shortest_Å": 1.97, "mean_Å": 1.97}, "Ti": {"count": 3, "shortest_Å": 2.6, "mean_Å": 2.73}}, "charge_e": -0.8, "volume_Å³": 24.4, "moment_μB": 0.0, "atoms_near": "N -1.68 -0.41 -0.95; Al -0.96 -0.51 2.11; Ti -0.62 -1.88 -1.68; Ti 2.38 1.05 -0.23; N 2.71 -0.60 0.74; N 1.58 1.61 1.84; Ti 1.97 -2.20 -0.25; Al -2.39 1.28 -1.24; N 0.64 -1.23 2.74; Al -2.68 -1.70 0.00; Al 0.32 1.77 -2.66; N -1.07 2.55 -1.72; N -2.04 -1.99 1.76; N 2.15 1.77 -2.14; Ti -0.02 -3.06 1.74"}, "host_atoms_displaced_over_1_Å_at_the_start": {}, "rise_in_the_cell's_pressure_on_insertion_GPa": 1.71, "estimated_change_at_a_relaxed_volume_eV": {"solution_energy": -0.12, "barrier": 0.03}, "at_the_top": {"neighbours": {"Al": {"count": 1, "shortest_Å": 2.56, "mean_Å": 2.56}, "N": {"count": 1, "shortest_Å": 1.96, "mean_Å": 1.96}, "Ti": {"count": 3, "shortest_Å": 2.42, "mean_Å": 2.54}}, "charge_e": -0.59, "volume_Å³": 22.1, "moment_μB": 0.0, "cell's_moment_μB": 0.7}, "moving_most_across_the_top": "the guest", "at_the_end": {"neighbours": {"Al": {"count": 2, "shortest_Å": 2.48, "mean_Å": 2.53}, "Ti": {"count": 5, "shortest_Å": 2.5, "mean_Å": 2.56}}, "charge_e": -1.7, "volume_Å³": 24.9, "moment_μB": 0.0}, "jump_Å": 2.58, "neighbours_left_behind": 2, "other_atoms_that_moved_over_1_Å": [], "band": [[0.0, 0.0], [0.5, 0.61], [0.9, 0.47], [1.4, 0.35], [2.1, -0.24], [2.4, -0.51], [2.6, -0.62]], "other_bands'_tops_eV": ["0.61", "0.61", "1.45 (unfinished)"], "moved_with_spin": false, "rise_in_the_cell's_pressure_from_start_to_top_GPa": -0.25}}, {"cell": 2, "solution_energy_eV": {"r²SCAN": 2.12, "PBEsol": 2.17, "RPBE": 2.34}, "barrier_eV": {"r²SCAN": 3.52, "PBEsol": 3.24, "RPBE": 3.08}, "top_over_the_element_eV": {"r²SCAN": 5.65, "PBEsol": 5.41, "RPBE": 5.42}, "end_over_start_eV": {"r²SCAN": 2.55, "PBEsol": 1.98, "RPBE": 2.18}, "log10_of_the_hop's_rate_per_s": {"100 °C": {"r²SCAN": -34.7, "PBEsol": -30.9, "RPBE": -28.7, "spread": 6.0}, "400 °C": {"r²SCAN": -13.2, "PBEsol": -11.1, "RPBE": -9.9, "spread": 3.3}}, "in_r²SCAN": {"start's_distance_from_the_void_Å": 1.4, "at_the_start": {"neighbours": {"Al": {"count": 1, "shortest_Å": 2.33, "mean_Å": 2.33}, "Ti": {"count": 7, "shortest_Å": 2.41, "mean_Å": 2.86}}, "charge_e": -1.55, "volume_Å³": 25.8, "moment_μB": 0.0, "cell's_moment_μB": 0.8}, "host_atoms_displaced_over_1_Å_at_the_start": {"N": 2}, "rise_in_the_cell's_pressure_on_insertion_GPa": 1.47, "estimated_change_at_a_relaxed_volume_eV": {"solution_energy": -0.05, "barrier": -0.23}, "at_the_top": {"neighbours": {"Ti": {"count": 6, "shortest_Å": 2.3, "mean_Å": 2.56}}, "charge_e": -1.19, "volume_Å³": 20.7, "moment_μB": 0.0, "cell's_moment_μB": 1.2, "atoms_near": "Ti -1.55 -0.66 1.56; Ti 1.76 0.77 -1.28; Ti 1.61 0.31 1.82; Ti -1.73 -0.56 -1.66; Ti -0.77 2.18 -1.35; N -0.34 0.73 -2.65; N -2.49 1.13 -0.75; Al 0.53 -2.49 -1.34; N -1.28 -2.46 -0.78; N 0.10 -0.64 2.81; N 1.16 2.60 -0.77; N 2.30 -1.51 1.18; Ti 0.03 2.99 1.12; N 3.15 0.93 0.17; Al -2.97 1.78 0.98"}, "moving_most_across_the_top": "the guest", "at_the_end": {"neighbours": {"Ti": {"count": 7, "shortest_Å": 2.46, "mean_Å": 2.63}}, "charge_e": -0.98, "volume_Å³": 20.4, "moment_μB": 0.0, "cell's_moment_μB": 0.6}, "jump_Å": 4.76, "neighbours_left_behind": 7, "other_atoms_that_moved_over_1_Å": ["N 1.6", "N 1.5", "Al 1.0"], "band": [[0.0, 0.0], [0.5, 0.27], [1.5, 1.35], [2.0, 1.38], [2.4, 1.95], [2.5, 2.62], [3.2, 3.44], [4.0, 2.88], [4.2, 2.99], [4.6, 2.73], [4.8, 2.4]], "other_bands'_tops_eV": ["3.53", "3.57", "4.26 (unfinished)"], "moved_with_spin": false, "rise_in_the_cell's_pressure_from_start_to_top_GPa": 1.95}}, {"cell": 2, "solution_energy_eV": {"r²SCAN": 3.11, "PBEsol": 2.6, "RPBE": 2.82}, "barrier_eV": {"r²SCAN": 1.29, "PBEsol": 1.07, "RPBE": 1.06}, "top_over_the_element_eV": {"r²SCAN": 4.4, "PBEsol": 3.67, "RPBE": 3.88}, "end_over_start_eV": {"r²SCAN": 0.83, "PBEsol": 0.79, "RPBE": 0.7}, "log10_of_the_hop's_rate_per_s": {"100 °C": {"r²SCAN": -4.5, "PBEsol": -1.5, "RPBE": -1.5, "spread": 3.0}, "400 °C": {"r²SCAN": 3.5, "PBEsol": 5.2, "RPBE": 5.2, "spread": 1.7}}, "in_r²SCAN": {"start's_distance_from_the_void_Å": 2.0, "at_the_start": {"neighbours": {"Al": {"count": 2, "shortest_Å": 2.32, "mean_Å": 2.39}, "N": {"count": 1, "shortest_Å": 1.94, "mean_Å": 1.94}, "Ti": {"count": 4, "shortest_Å": 2.5, "mean_Å": 2.8}}, "charge_e": -0.74, "volume_Å³": 21.4, "moment_μB": 0.0, "cell's_moment_μB": 0.7}, "host_atoms_displaced_over_1_Å_at_the_start": {"Al": 1}, "rise_in_the_cell's_pressure_on_insertion_GPa": 3.18, "estimated_change_at_a_relaxed_volume_eV": {"solution_energy": -0.25, "barrier": 0.04}, "at_the_top": {"neighbours": {"Al": {"count": 4, "shortest_Å": 2.44, "mean_Å": 2.55}, "N": {"count": 2, "shortest_Å": 1.97, "mean_Å": 2.13}, "Ti": {"count": 2, "shortest_Å": 2.44, "mean_Å": 2.79}}, "charge_e": -0.48, "volume_Å³": 19.3, "moment_μB": 0.1, "cell's_moment_μB": 0.8, "atoms_near": "N -0.24 -0.60 1.86; N 2.09 -0.95 0.04; Ti -1.34 -0.76 -1.89; Al 0.98 2.20 0.38; Al 1.68 -0.49 1.78; Al 0.99 -2.30 -0.76; Al -2.59 0.53 0.11; N 0.34 -0.04 -2.82; N 1.48 1.45 2.06; N -2.30 1.24 -1.48; N -2.78 -1.31 -0.11; Al -0.22 0.91 2.96; Ti -1.80 -1.80 1.83; Al 2.00 0.97 -2.39; N 2.07 2.30 -1.09; N -0.82 -2.60 -1.96; Al -1.40 2.83 -1.36; N -0.52 3.40 0.22"}, "moving_most_across_the_top": "N, 2.3 Å from the guest", "at_the_end": {"neighbours": {"Al": {"count": 4, "shortest_Å": 2.4, "mean_Å": 2.5}, "N": {"count": 1, "shortest_Å": 1.98, "mean_Å": 1.98}, "Ti": {"count": 2, "shortest_Å": 2.48, "mean_Å": 2.68}}, "charge_e": -1.22, "volume_Å³": 22.6, "moment_μB": 0.0}, "jump_Å": 2.33, "neighbours_left_behind": 5, "other_atoms_that_moved_over_1_Å": [], "band": [[0.0, 0.0], [0.1, 0.17], [0.3, 0.28], [0.8, 0.56], [1.0, 0.93], [1.3, 0.68], [1.8, 1.14], [2.0, 1.26], [2.3, 0.78]], "other_bands'_tops_eV": ["1.38", "1.52 (unfinished)", "1.72 (unfinished)", "2.48 (unfinished)"], "moved_with_spin": false, "rise_in_the_cell's_pressure_from_start_to_top_GPa": -0.26}}, {"cell": 3, "solution_energy_eV": {"r²SCAN": 0.47, "PBEsol": 0.03, "RPBE": 0.44}, "barrier_eV": {"r²SCAN": 2.39, "PBEsol": 1.83, "RPBE": 2.21}, "top_over_the_element_eV": {"r²SCAN": 2.87, "PBEsol": 1.86, "RPBE": 2.65}, "end_over_start_eV": {"r²SCAN": 1.78, "PBEsol": 1.18, "RPBE": 1.74}, "log10_of_the_hop's_rate_per_s": {"100 °C": {"r²SCAN": -19.5, "PBEsol": -11.8, "RPBE": -16.9, "spread": 7.7}, "400 °C": {"r²SCAN": -4.8, "PBEsol": -0.6, "RPBE": -3.4, "spread": 4.2}}, "in_r²SCAN": {"start's_distance_from_the_void_Å": 1.9, "at_the_start": {"neighbours": {"N": {"count": 1, "shortest_Å": 2.03, "mean_Å": 2.03}, "Ti": {"count": 6, "shortest_Å": 2.63, "mean_Å": 2.78}}, "charge_e": -0.5, "volume_Å³": 22.2, "moment_μB": 0.0, "cell's_moment_μB": 1.2}, "host_atoms_displaced_over_1_Å_at_the_start": {"N": 1}, "rise_in_the_cell's_pressure_on_insertion_GPa": 1.84, "estimated_change_at_a_relaxed_volume_eV": {"solution_energy": -0.09, "barrier": 0.07}, "at_the_top": {"neighbours": {"Al": {"count": 2, "shortest_Å": 2.73, "mean_Å": 2.76}, "N": {"count": 2, "shortest_Å": 2.05, "mean_Å": 2.07}, "Ti": {"count": 5, "shortest_Å": 2.58, "mean_Å": 2.92}}, "charge_e": 0.25, "volume_Å³": 18.0, "moment_μB": 0.0, "cell's_moment_μB": 0.9, "atoms_near": "N -0.32 -0.25 -2.01; N -1.33 -1.40 0.82; Ti -1.52 1.60 -1.35; Ti 2.25 -1.20 0.70; N 1.17 -0.19 2.44; Al -1.94 -0.98 -1.65; Al -0.01 -1.71 2.21; Al -2.77 -0.20 1.17; Ti 2.18 1.49 1.56; Ti -1.36 2.40 1.41; N -3.00 0.18 -0.73; N 3.10 0.64 0.08; N 0.47 2.52 1.89; N -1.84 0.86 2.48; Ti 1.16 -1.38 -2.67; N 2.36 -1.85 -1.16; N 1.10 -2.85 1.24"}, "moving_most_across_the_top": "Al, 2.7 Å from the guest", "at_the_end": {"neighbours": {"Al": {"count": 1, "shortest_Å": 2.78, "mean_Å": 2.78}, "N": {"count": 2, "shortest_Å": 2.01, "mean_Å": 2.01}, "Ti": {"count": 5, "shortest_Å": 2.56, "mean_Å": 2.96}}, "charge_e": 0.28, "volume_Å³": 18.4, "moment_μB": 0.0, "cell's_moment_μB": 0.6}, "jump_Å": 3.05, "neighbours_left_behind": 5, "other_atoms_that_moved_over_1_Å": ["Al 1.5", "N 1.2", "Al 1.0"], "band": [[0.0, 0.0], [0.1, 0.11], [0.7, 0.58], [1.3, 0.95], [1.7, 1.39], [2.0, 1.47], [2.5, 1.93], [2.9, 2.34], [3.0, 1.89], [3.0, 1.81], [3.0, 1.72]], "other_bands'_tops_eV": ["2.85", "3.17", "3.13 (unfinished)", "5.48 (unfinished)", "6.97 (unfinished)"], "moved_with_spin": false, "rise_in_the_cell's_pressure_from_start_to_top_GPa": -1.08}}, {"cell": 3, "solution_energy_eV": {"r²SCAN": 0.13, "PBEsol": -0.23, "RPBE": 0.42}, "barrier_eV": {"r²SCAN": 2.19, "PBEsol": 2.24, "RPBE": 1.76}, "top_over_the_element_eV": {"r²SCAN": 2.32, "PBEsol": 2.0, "RPBE": 2.18}, "end_over_start_eV": {"r²SCAN": -0.51, "PBEsol": -0.35, "RPBE": -0.72}, "log10_of_the_hop's_rate_per_s": {"100 °C": {"r²SCAN": -16.7, "PBEsol": -17.3, "RPBE": -10.8, "spread": 6.5}, "400 °C": {"r²SCAN": -3.3, "PBEsol": -3.6, "RPBE": 0.0, "spread": 3.6}}, "in_r²SCAN": {"start's_distance_from_the_void_Å": 2.2, "at_the_start": {"neighbours": {"Al": {"count": 1, "shortest_Å": 2.4, "mean_Å": 2.4}, "N": {"count": 1, "shortest_Å": 2.0, "mean_Å": 2.0}, "Ti": {"count": 6, "shortest_Å": 2.44, "mean_Å": 2.76}}, "charge_e": -1.11, "volume_Å³": 22.8, "moment_μB": 0.0, "cell's_moment_μB": 1.6, "atoms_near": "N 1.26 1.26 0.90; Al 0.96 -1.28 -1.79; Ti -0.68 2.32 0.32; Ti -2.39 0.01 0.85; Ti -0.01 -2.48 0.77; Ti 2.82 0.04 0.06; N -2.03 -2.04 0.69; Ti -1.99 -1.41 -1.68; N -0.33 0.08 3.01; N 2.38 -0.10 -1.98; N -0.41 -0.99 -2.97; Ti 1.43 1.74 -2.24; Ti 1.56 0.71 2.83; N -1.79 2.14 1.94; N 1.48 -2.93 -1.07; N 0.82 3.22 -0.96; N -3.36 -0.09 -0.93"}, "host_atoms_displaced_over_1_Å_at_the_start": {"N": 1, "Ti": 2}, "rise_in_the_cell's_pressure_on_insertion_GPa": 0.68, "estimated_change_at_a_relaxed_volume_eV": {"solution_energy": -0.01, "barrier": -0.12}, "at_the_top": {"neighbours": {"Al": {"count": 1, "shortest_Å": 2.48, "mean_Å": 2.48}, "Ti": {"count": 4, "shortest_Å": 2.54, "mean_Å": 2.69}}, "charge_e": -1.41, "volume_Å³": 28.6, "moment_μB": 0.0, "cell's_moment_μB": 0.2, "atoms_near": "Al 1.38 -0.53 -2.00; Ti -2.50 -0.38 0.23; N 1.78 1.79 0.53; Ti 0.39 -2.43 0.91; Ti -0.12 2.76 0.36; Ti -1.45 -0.67 -2.33; N 0.27 0.98 2.74; N -2.84 0.57 -1.49; N 2.06 -2.19 -1.44; Ti 3.26 0.79 -0.25; N 0.16 -0.22 -3.36; N -1.66 -2.91 0.83"}, "moving_most_across_the_top": "N, 3.5 Å from the guest", "at_the_end": {"neighbours": {"Al": {"count": 2, "shortest_Å": 2.62, "mean_Å": 2.63}, "Ti": {"count": 5, "shortest_Å": 2.56, "mean_Å": 2.72}}, "charge_e": -1.71, "volume_Å³": 28.6, "moment_μB": 0.0, "cell's_moment_μB": 1.2}, "jump_Å": 2.09, "neighbours_left_behind": 4, "other_atoms_that_moved_over_1_Å": ["N 3.5", "Ti 2.8", "Ti 2.0", "Ti 1.5", "Ti 1.2", "N 1.2"], "band": [[0.0, 0.0], [0.5, 0.35], [0.5, 0.49], [0.7, 0.72], [0.7, 1.19], [1.0, 2.16], [1.4, 1.66], [1.8, 1.23], [2.0, 0.83], [2.1, 0.34], [2.1, -0.57]], "other_bands'_tops_eV": ["2.52 (unfinished)", "4.97 (unfinished)", "5.23 (unfinished)"], "moved_with_spin": false, "rise_in_the_cell's_pressure_from_start_to_top_GPa": 1.54}}], "run_times": ["a search for paths on the learned potential PET-MAD-S 1.6 (121 atoms): 3,732 s on 16 vCPUs (AMD EPYC).", "r²SCAN relaxations and elastic bands in our DFT code, for a guest in a void, 13 runs (121 atoms): 16 to 84 s each on one H100.", "searches for saddles and their ends with a learned potential, and not DFT, 6 runs (121 atoms): 27 to 149 s each on one shared H100.", "searches for lower electronic states, and single points in r²SCAN, PBEsol and RPBE, in our DFT code, 7 runs (120 to 121 atoms): 42 to 215 s each on one H100.", "a search for paths on the learned potential PET-MAD-S 1.6 (121 atoms): 2,904 s on 4 vCPUs (AMD EPYC).", "r²SCAN relaxation of an element's crystal in our DFT code (2 atoms): 7 s on 8 vCPUs (AMD EPYC).", "PBEsol relaxation of an element's crystal in our DFT code (2 atoms): 6 s on 8 vCPUs (AMD EPYC).", "RPBE relaxation of an element's crystal in our DFT code (2 atoms): 7 s on 8 vCPUs (AMD EPYC).", "searches for lower electronic states, and single points in r²SCAN, PBEsol and RPBE, in our DFT code, 2 runs (120 atoms): 34 to 71 s each on one H200."]}